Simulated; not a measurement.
{"formula": "Fe15O16", "space_group": "P1", "property": "spontaneous polarisation and its reversal", "method": {"name": "r²SCAN+U (U = 2.5 eV on Fe), with a search for a non-polar structure from which the Berry phase could be followed, at 0 K", "program": "The DFT code, with our own scripts for that search", "known_error": "The error of these figures isn't known, since our tests against measurement counted no such run."}, "notes": ["References were sought only in the crystal's primitive cell. An antipolar order that needs a larger cell wasn't tried, and could lie far lower, even below the crystal.", "The remaining notes are on the crystal's structure and ground state.", "In our tests on oxides, the gap in r²SCAN with a U missed measured ones by 0.5 eV on average, and was about as often too wide as too narrow.", "r²SCAN+U can choose the wrong magnetic order, or give one to a crystal that really has none."], "caution": "Some of these results are doubtful; see the notes after them.", "values": {"spontaneous_polarisation_μC_per_cm2": null, "switching_barrier_upper_bound_meV_per_atom": null, "polar_well_depth_upper_bound_meV_per_atom": null, "ideal_switching_field_upper_bound_MV_per_cm": null}, "structure": {"cell": {"a": 6.204, "b": 6.201, "c": 8.584, "alpha": 89.84, "beta": 90.15, "gamma": 90.98}, "sites": [["Fe", "1a", 0, 0, 0], ["Fe", "1a", -0.0027, 0.4989, 0.0013], ["Fe", "1a", 0.0027, 0.4975, 0.4934], ["Fe", "1a", 0.0101, 0.995, 0.5019], ["Fe", "1a", 0.1758, 0.2637, 0.7639], ["Fe", "1a", 0.2615, 0.7566, 0.7471], ["Fe", "1a", 0.2622, 0.7615, 0.2438], ["Fe", "1a", 0.2614, 0.2477, 0.2522], ["Fe", "1a", 0.4936, 0.5834, 0.4867], ["Fe", "1a", 0.5067, 0.4952, 0.9919], ["Fe", "1a", 0.5118, 0.009, -0.0087], ["Fe", "1a", 0.533, 0.2203, 0.6229], ["Fe", "1a", 0.7463, 0.2439, 0.2535], ["Fe", "1a", 0.7552, 0.7571, 0.2426], ["Fe", "1a", 0.7636, 0.748, 0.7479], ["O", "1a", 0.0168, 0.0125, 0.2398], ["O", "1a", 0.0088, 0.5308, 0.7331], ["O", "1a", 0.0164, 0.99, 0.7603], ["O", "1a", 0.0205, 0.5073, 0.261], ["O", "1a", 0.2203, 0.7444, 0.4957], ["O", "1a", 0.2557, 0.7163, -0.0049], ["O", "1a", 0.2456, 0.2618, 0.518], ["O", "1a", 0.2565, 0.2484, 0.9862], ["O", "1a", 0.4964, 0.9917, 0.2256], ["O", "1a", 0.5083, 0.498, 0.7269], ["O", "1a", 0.4947, 0.4898, 0.2634], ["O", "1a", 0.5207, 0.9688, 0.7533], ["O", "1a", 0.7556, 0.7491, 0.0048], ["O", "1a", 0.7551, 0.2767, 0.0191], ["O", "1a", 0.7781, 0.7253, 0.4843], ["O", "1a", 0.7879, 0.2406, 0.4915]], "relaxed_in": "r²SCAN+U (U = 2.5 eV on Fe)", "starting_structure": "a calculated one from the Materials Project"}, "ground_state": {"method": "r²SCAN+U", "program": "dft", "energy_above_hull_meV_per_atom": 59, "magnetic_order": "ferrimagnetic"}, "notes_on_the_results": {"notes": ["No polarisation or barrier is given. The reference is a non-polar structure halfway to the reversed crystal, but a point on the way to it couldn't be calculated. Each atom is taken straight to a nearby place of its kind in the reversed copy, so routes on which a group turns far, and most on which layers slide, aren't tried.", "Relaxed with its symmetry held, the reference has space group P-1, and came out 28.6 meV per atom below the crystal.", "With its own axes and origin, it has a = 6.105 Å, b = 6.214 Å, c = 8.55 Å, alpha = 90.11°, beta = 90.25° and gamma = 90.45°, with Fe at 1a (0, 0, 0), Fe at 1b (0, 0, 0.5), Fe at 1c (0, 0.5, 0), Fe at 1d (0.5, 0, 0), Fe at 1e (0.5, 0.5, 0), Fe at 1f (0.5, 0, 0.5), Fe at 1g (0, 0.5, 0.5), Fe at 2i (0.2551, 0.2553, 0.2541), Fe at 2i (0.2548, 0.742, 0.2577), Fe at 2i (0.2564, 0.7465, 0.7489), Fe at 2i (0.2571, 0.261, 0.7415), O at 2i (0.0006, 0.0295, 0.7412), O at 2i (0.0017, 0.4975, 0.2627), O at 2i (0.2345, 0.7392, 0.9895), O at 2i (0.24, 0.7791, 0.5114), O at 2i (0.2443, 0.2212, 0.4906), O at 2i (0.2527, 0.2236, 0.0135), O at 2i (0.4988, 0.0035, 0.7376) and O at 2i (0.4993, 0.5195, 0.232).", "This reference did relax, but we give no depth for the polar well where a calculation on its route failed or is in doubt.", "With a U this crystal's electrons have several states, which weren't searched again in the reference. That could therefore lie lower, so its energy, the well's depth and the field aren't given as values. Where a reference slides back into the crystal, it is relaxed again from a symmetric filling of the orbitals, which can leave it tens of meV per atom too high.", "The reference lies below the crystal, so the crystal is at best metastable.", "The remaining notes are on the crystal's structure and ground state.", "Started from a learned potential's guess instead, DFT relaxes the crystal into another form, with space group P-1 and 10.46 Å³ per atom, which is 25 meV per atom lower, and which the energy above the hull doesn't count.", "The lowest calculated mixture of competing phases rests on the fitted energy of Fe, with which that metal's compounds are usually off by 0.1 eV for each of its atoms, and seldom by over 0.3. Alloys and other metal-rich compounds of Fe are left out in r²SCAN+U, and one of them might lower the mixture."]}, "run_times": {"this_property": ["r²SCAN+U relaxation, 4 runs (31 atoms, spin-polarised): from 2.8 min (36 k-points, 14 steps) to 16 min (108 k-points, 9 steps) on 16 vCPUs (AMD EPYC), summing to 34 min.", "r²SCAN+U single point, with its SCF unconverged (31 atoms, 108 k-points, spin-polarised): 6.9 min on 16 vCPUs (AMD EPYC).", "r²SCAN+U single point (31 atoms, 108 k-points, spin-polarised): 13 min on 32 vCPUs (Intel Xeon).", "r²SCAN+U single point with band energies, with its SCF unconverged, 6 runs (31 atoms, 108 k-points, spin-polarised): from 12 min (bands at 74 k-points) to 23 min (bands at 15 k-points) on 16 vCPUs, summing to 1.9 h.", "r²SCAN+U single point with band energies, 3 runs (31 atoms, 108 k-points, spin-polarised): from 8.1 min (bands at 15 k-points) to 17 min (bands at 134 k-points) on 32 vCPUs (AMD EPYC), summing to 40 min.", "r²SCAN+U single point with Berry-phase polarisation, with its SCF unconverged, 2 runs (31 atoms, 48 k-points, spin-polarised): 4.9 to 11 min each on 16 vCPUs (AMD EPYC).", "Together these used 74 vCPU-hours."]}}